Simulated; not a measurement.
{"subject": "Diffusion of one H adatom on Re(0001)", "series": ["Adatoms on Re(0001), in which the adatom changes", "H adatoms on metals' close-packed faces, in which the substrate's metal changes"], "substrate": "The cell has Re₆₄ and one adatom, in 11.01 × 11.01 Å at 60°, and is 22.2 Å high. It was cut from the hcp crystal (a = 2.752 Å in r²SCAN+rVV10, and r²SCAN+rVV10's c/a of 1.618), with close-packed rows along x, and its lowest 32 atoms are held. The clean slab was relaxed in each semilocal method, also from one random shake, which found nothing lower by over 0.02 eV. No other reconstruction was tried, whatever the real face does.", "method": {"r²SCAN+rVV10": "Plane-wave PAW in the DFT code, with a cutoff of 510 eV (the middle of a smooth one), 3 × 3 k-points centred on Γ, Gaussian smearing of 0.15 eV extrapolated to zero, and a dipole correction. Sites and saddles were run without spin, unless a test of each found a lower magnetic state. Each site and saddle is converged to 0.03 eV/Å on DFT's own forces, and each saddle's DFT curvature along its path is negative or nearly zero, unless a doubt says otherwise. Forces had an SCF tolerance of 1e-6 eV an atom, which is looser than the default. Each energy had the default, and the program's search for lower electronic states.", "PBEsol": "Converged in the same way at its own lattice constant (-0.0%), with a cutoff of 510 eV. r²SCAN+rVV10's points didn't give its barriers, so it had a search of its own, from those paths.", "RPBE": "Converged in the same way at its own lattice constant (+1.2%), with a cutoff of 510 eV. Its points began at r²SCAN+rVV10's, and it had no search of its own for other sites or paths.", "search": "The learned potential PET-MAD-S v1.6.0, corrected to this case's 11 r²SCAN+rVV10 points, proposed the structures. From 6 unlike places it found 2 sites and traced 1 path between sites. Exchange with the surface's atoms isn't covered. Every energy here is DFT's, but which sites a saddle joins, and the stability of each point in other directions, rest on that corrected potential.", "left_out": "The energies have no zero-point or thermal part, and no spin–orbit coupling. The cell is neutral, and the surface has no defects but those named."}, "known_errors": ["Against 87 measured barriers on flat faces, mostly of metals, r²SCAN+rVV10's median error is 26% (0.08 eV), more often too high than too low, which misses our mark of 20%. Between cases that share an adatom or a substrate and differ by over 0.1 eV, it has the right order in 169 of 186 pairs, with a mean error of 47% of the mean difference. The measurements have errors too, and those of different laboratories sometimes differ severalfold. On the 67 that all three have, the median errors are 25% in r²SCAN+rVV10, 26% in PBEsol and 19% in RPBE.", "Against 26 measured adsorption energies of metal atoms, nearly all on metals, r²SCAN+rVV10's median error is 26% (0.53 eV; always guessing the measured median gives 15%), and it binds too strongly in 21. That misses our mark of 10%.", "A harder search from other starts, begun on another potential, was made for 24 random cases of this sort. It changed none of 31 barriers by over 0.03 eV, and 2 more had a value in only one of the searches. Rearranged structures are only met by chance, and it met one over 0.1 eV below the usual search's lowest in 1 of those cases. In one its lowest site was 1.6 eV (20%) higher.", "In 15 random cases on flat metals, two more layers with a finer k-mesh and more vacuum changed barriers by a mean of 0.01 eV (2% of their mean size) and at most 0.03 eV, and adsorption energies by a mean of 0.04 eV (1% or less of their mean size) and at most 0.14 eV. In 1 case the larger cell gave no barrier. In one more the two cells' lowest sites were unlike structures, 2.8 eV apart.", "In 11 random cases on flat metals, a wider cell changed barriers by a mean of 0.01 eV (3% of their mean size) and at most 0.07 eV, and adsorption energies by a mean of 0.04 eV (1% of their mean size) and at most 0.11 eV. In one more the two cells' lowest sites were unlike structures, 1.1 eV apart."], "meanings": "An adsorption energy is from the clean slab and the free atom, and is negative where the atom binds. A barrier for hopping is the highest saddle on the lowest route that was found from the adatom's lowest site to a copy of it, less that site's energy. A structure counts as rearranged, and not as a site, if an atom of the slab has left its place, or if the adatom lies over 2 Å below where it would touch the slab from above (by covalent radii).", "energies_eV": {"barrier for hopping, in the easiest direction": {"r²SCAN+rVV10": 0.219, "PBEsol": 0.209, "RPBE": 0.183}, "adsorption energy": {"r²SCAN+rVV10": -3.243, "PBEsol": -3.277, "RPBE": -2.933}}, "agreement_between_methods": ["The barrier for hopping spans 0.036 eV among these 3 methods, or 18% of their mean size.", "The adsorption energy spans 0.344 eV among these 3 methods, or 11% of their mean size.", "They agree on the sign of each energy that more than one of them gives."], "rates_per_second": {"about": "At 25, 100, 250 and 400 °C, for crossing one copy of that saddle from the site that its barrier counts from, by transition-state theory with no tunnelling or recrossing. Every method takes r²SCAN+rVV10's prefactors, which treat the adatom alone, on a held slab, as a quantum harmonic oscillator. The prefactors haven't been checked against measurements, and an error of 0.1 eV in a barrier changes a rate 49-fold at 25 °C and 5.6-fold at 400 °C.", "hopping, in the easiest direction": {"prefactor": "1.9e13, 1.8e13, 1.8e13, 1.8e13 (from vibrations of 28.4, 28.4 and 34.5 THz at the site, and 38.5 and 38.6 THz across the saddle)", "r²SCAN+rVV10": "3.8e9, 2.0e10, 1.4e11, 4.2e11", "PBEsol": "5.6e9, 2.8e10, 1.8e11, 5.0e11", "RPBE": "1.5e10, 6.2e10, 3.1e11, 7.8e11", "fastest_over_slowest": "4.1, 3.1, 2.2, 1.9"}}, "routes_in_r²SCAN+rVV10": {"barrier for hopping, in the easiest direction": "Routes of this height span the whole plane. On the corrected potential one of them has 2 moves, of 1.6 and 1.6 Å, and advances by (-1.4, -2.4) Å."}, "sites_and_saddles_in_r²SCAN+rVV10": {"lowest site": {"place": "an hcp hollow (above an atom of the second layer)", "nearest_neighbours_A": "3 Re at 1.94", "height_over_the_clean_slab's_outermost_atom_A": 1.07, "most_displaced_atom_of_the_slab": "Re, by 0.04 Å", "adatom's_Bader_charge_e": -0.39, "adatom's_Hirshfeld_moment_muB": 0.0, "change_in_the_work_function_eV": -0.01, "atoms_around_the_adatom_A": "H 0.00 0.00 0.00; Re 0.00 1.63 -1.05; Re 1.41 -0.81 -1.05; Re -1.41 -0.81 -1.05; Re 0.00 0.00 -3.13; Re 2.76 1.59 -1.07; Re 0.00 -3.18 -1.07; Re -2.76 1.59 -1.07; Re 1.37 2.38 -3.15; Re 1.38 -2.38 -3.15; Re -1.37 2.38 -3.15; Re 2.75 0.00 -3.16; Re -2.75 0.00 -3.16; Re -1.38 -2.38 -3.15"}, "saddle of the hop": {"energy_over_the_lowest_site_eV": 0.219, "place": "a bridge", "nearest_neighbours_A": "1 Re at 1.84, 1 Re at 1.85", "height_over_the_clean_slab's_outermost_atom_A": 1.25, "most_displaced_atom_of_the_slab": "Re, by 0.05 Å", "adatom's_Bader_charge_e": -0.35, "adatom's_Hirshfeld_moment_muB": 0.0, "change_in_the_work_function_eV": 0.0, "adatom's_rough_share_of_the_motion_along_the_path": 0.98, "atoms_around_the_adatom_A": "H 0.00 0.00 0.00; Re 0.73 1.20 -1.20; Re -0.67 -1.23 -1.20; Re -2.04 1.18 -1.24; Re 2.12 -1.23 -1.25; Re 0.73 -0.42 -3.30; Re -0.65 3.55 -1.25; Re -3.40 -1.22 -1.25; Re 3.48 1.16 -1.25; Re 0.73 -3.59 -1.25; Re -2.02 -0.42 -3.32; Re -0.64 1.96 -3.32"}, "other site 1": {"energy_over_the_lowest_site_eV": 0.024, "place": "an fcc hollow (above no atom of the second layer)", "nearest_neighbours_A": "3 Re at 1.91", "height_over_the_clean_slab's_outermost_atom_A": 1.05, "most_displaced_atom_of_the_slab": "Re, by 0.05 Å", "adatom's_Bader_charge_e": -0.39, "adatom's_Hirshfeld_moment_muB": 0.0, "change_in_the_work_function_eV": 0.01, "atoms_around_the_adatom_A": "H 0.00 0.00 0.00; Re 1.40 0.81 -1.02; Re 0.00 -1.62 -1.02; Re -1.41 0.81 -1.02; Re 2.76 -1.59 -1.05; Re 0.00 3.18 -1.05; Re -2.76 -1.59 -1.05; Re 1.37 -0.79 -3.11; Re 0.00 1.59 -3.11; Re -1.37 -0.79 -3.11"}}, "in_the_other_searches": {"PBEsol": {"lowest site": {"place": "an fcc hollow (above no atom of the second layer)", "nearest_neighbours_A": "3 Re at 1.92", "size_of_the_adatom's_moment_muB": 0.0}, "saddle of the easiest hop": {"place": "a bridge", "nearest_neighbours_A": "2 Re at 1.84", "size_of_the_adatom's_moment_muB": 0.0}}}, "clean_surface": {"work_function_eV": {"r²SCAN+rVV10": 5.11, "PBEsol": 5.07, "RPBE": 4.8}, "top_layer's_d_band_centre_from_the_Fermi_level_eV": {"r²SCAN+rVV10": {"Re": -0.39}}}, "free_atom": {"moment_muB": {"r²SCAN+rVV10": 1.0, "PBEsol": 1.0, "RPBE": 1.0}}, "run_times": ["r²SCAN+rVV10 relaxation of a bulk metal in the DFT code (2 atoms): 15 s on 8 vCPUs (AMD EPYC).", "r²SCAN+rVV10 relaxation of a clean slab (64 atoms): 492 s on 16 vCPUs (AMD EPYC).", "search for sites and paths on the learned potential PET-MAD-S v1.6.0 (65 atoms): 72 s on 8 vCPUs (Intel Xeon).", "r²SCAN+rVV10 single points that steer the search in the DFT code (65 atoms): 17 s on one H100.", "search for sites and paths on the learned potential PET-MAD-S v1.6.0, corrected to the DFT points so far, 3 runs (65 atoms): 70 to 89 s each on 8 vCPUs (Intel Xeon).", "r²SCAN+rVV10 points that settle a minimum, and its search for lower states, in the DFT code, 2 runs (65 atoms): 39 to 41 s each on one H100.", "r²SCAN+rVV10 points that settle a saddle, and its search for lower states, in the DFT code (65 atoms): 42 s on one H100.", "r²SCAN+rVV10 single point of a clean slab, with the search for lower states, in the DFT code (64 atoms): 801 s on 16 vCPUs (Intel Xeon 6975P-C).", "r²SCAN+rVV10 states of a free atom in the DFT code (1 atoms): 43 s on 8 vCPUs (AMD EPYC).", "r²SCAN+rVV10 single points for the adatom's vibrations in the DFT code, 2 runs (65 atoms): 20 to 21 s each on one H100.", "PBEsol relaxation of a bulk metal in the DFT code (2 atoms): 9 s on 8 vCPUs (AMD EPYC).", "PBEsol relaxation of a clean slab, 2 runs (64 atoms): 19 to 189 s each on 16 vCPUs (AMD EPYC).", "PBEsol single point of a clean slab, with the search for lower states, in the DFT code (64 atoms): 19 s on one H100.", "PBEsol states of a free atom in the DFT code (1 atoms): 8 s on 8 vCPUs (AMD EPYC).", "PBEsol points that settle a minimum, and its search for lower states, in the DFT code, 2 runs (65 atoms): 24 to 27 s each on one H100.", "PBEsol points that settle a saddle, and its search for lower states, in the DFT code (65 atoms): 39 s on one H100.", "RPBE relaxation of a bulk metal in the DFT code (2 atoms): 8 s on 8 vCPUs (AMD EPYC).", "RPBE relaxation of a clean slab, 2 runs (64 atoms): 14 to 177 s each on 16 vCPUs (AMD EPYC).", "RPBE single point of a clean slab, with the search for lower states, in the DFT code (64 atoms): 19 s on one H100.", "RPBE states of a free atom in the DFT code (1 atoms): 10 s on 8 vCPUs (AMD EPYC).", "RPBE points that settle a minimum, and its search for lower states, in the DFT code, 2 runs (65 atoms): 29 to 30 s each on one H100.", "RPBE points that settle a saddle, and its search for lower states, in the DFT code (65 atoms): 36 s on one H100."]}